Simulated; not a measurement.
{"formula": "BaSrAg2Te2F2", "space_group": "P4mm", "property": "band gap", "method": {"name": "HSE06, without phonons or spin–orbit coupling, but for the values that name the coupling", "program": "dft", "known_error": "In our tests on 80 compounds of Cu or Ag, HSE06 missed the measured gap by 0.35 eV on average, and was usually too narrow."}, "notes": ["The change that spin–orbit coupling makes to the gap is from HSE06 made self-consistent with it."], "values": {"band_gap_eV": 2.29, "gap_type": "direct", "valence_top_at": "Γ", "conduction_bottom_at": "Γ", "least_direct_gap_eV": 2.29, "band_gap_with_spin_orbit_eV": 2.04, "least_direct_gap_with_spin_orbit_eV": 2.04}, "structure": {"cell": {"a": 4.439, "c": 9.715}, "sites": [["Ag", "2c", 0.5, 0, 0], ["Ba", "1a", 0, 0, 0.3634], ["Sr", "1b", 0.5, 0.5, 0.6436], ["Te", "1a", 0, 0, 0.8091], ["Te", "1b", 0.5, 0.5, 0.1925], ["F", "2c", 0.5, 0, 0.5159]], "relaxed_in": "r²SCAN", "starting_structure": "a calculated one from the Open Quantum Materials Database"}, "ground_state": {"method": "r²SCAN", "program": "dft", "energy_above_hull_meV_per_atom": 7, "band_gap_eV": 1.92, "band_gap_with_spin_orbit_eV": 1.72, "magnetic_order": "none"}, "run_times": {"this_property": ["HSE06 single point with band energies (8 atoms, 75 k-points, bands at 4 k-points): 24 s on 16 vCPUs (AMD EPYC).", "HSE06 single point (8 atoms, 18 k-points): 7 s on 16 vCPUs (AMD EPYC).", "HSE06+SOC single point (8 atoms, 18 k-points): 34 s on 16 vCPUs (AMD EPYC).", "Together these used 17 vCPU-minutes."]}}